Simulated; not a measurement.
{"formula": "Sc3Hf2", "space_group": "C2/c", "property": "Bader charges", "method": {"name": "r²SCAN, with Bader's analysis of the density", "program": "our DFT code", "known_error": "In our tests on over 100 crystals, our DFT code's and VASP's mean charges of an element differed by 0.01 e in the median, and by about 0.3 e at most, in perchlorates, where our DFT code's match a calculation with all the electrons."}, "notes": ["A Bader charge is not an oxidation state: in a salt it's usually smaller, and in an alloy it also counts how the atoms share the space.", "Our own script averages the atoms' charges, and gives any maximum of the density on a bond between two like atoms of a non-metal or metalloid to those atoms.", "Electrons between the atoms, as in an electride, count as an atom's unless the density has a maximum there.", "The values leave out spin–orbit coupling."], "caution": "The crystal's structure or ground state is in some doubt; see the notes after the results.", "structure": {"cell": {"a": 10.625, "b": 5.68, "c": 8.279, "beta": 110.26}, "sites": [["Sc", "4e", 0, 0.1656, 0.25], ["Sc", "8f", 0.1966, 0.1658, 0.6503], ["Hf", "8f", 0.0991, 0.3342, 0.948]], "relaxed_in": "r²SCAN", "starting_structure": "a calculated one from the Alexandria database"}, "values": {"mean_charges_e": {"Sc": 1.08, "Hf": -1.62}, "mean_basin_volumes_Å3": {"Sc": 14.8, "Hf": 36.5}}, "ground_state": {"method": "r²SCAN", "program": "our DFT code", "energy_above_hull_meV_per_atom": 41, "magnetic_order": "ferromagnetic", "kind_of_order_is_decided_in_this_method": false}, "notes_on_the_results": {"notes": ["The remaining notes are on the crystal's structure and ground state.", "The magnetic order is undecided, since the lowest states are too close to rank with confidence. DFT often gives a metal weak moments that the real one lacks, so this one's may not be real.", "The moments vanish in a run with spin–orbit coupling, so the magnetic order that is given may exist only without it."]}, "run_times": {"this_property": ["Our DFT code, r²SCAN single point with Bader charges (10 atoms, 400 k-points, spin-polarised): 73 s on 16 vCPUs (AMD EPYC)."]}}